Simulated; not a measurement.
{"formula": "Gd3Ag3GeSi2", "space_group": "P-62m", "property": "Bader charges", "method": {"name": "r²SCAN, with Bader's analysis of the density", "program": "our DFT code", "known_error": "In our tests on over 100 crystals, our DFT code's and VASP's mean charges of an element differed by 0.01 e in the median, and by about 0.3 e at most, in perchlorates, where our DFT code's match a calculation with all the electrons."}, "notes": ["A Bader charge is not an oxidation state: in a salt it's usually smaller, and in an alloy it also counts how the atoms share the space.", "Our own script averages the atoms' charges, and gives any maximum of the density on a bond between two like atoms of a non-metal or metalloid to those atoms.", "Electrons between the atoms, as in an electride, count as an atom's unless the density has a maximum there.", "The remaining notes are on the crystal's structure and ground state.", "r²SCAN can choose the wrong magnetic order in a metal."], "caution": "The crystal's structure or ground state is in some doubt; see the notes after the results.", "values": {"mean_charges_e": {"Gd": 1.53, "Ag": -0.46, "Ge": -0.8, "Si": -1.2}, "mean_basin_volumes_Å3": {"Gd": 18.0, "Ag": 21.0, "Ge": 21.9, "Si": 23.7}}, "structure": {"cell": {"a": 7.119, "c": 4.244}, "sites": [["Gd", "3f", 0.416, 0, 0], ["Ag", "3g", 0.7439, 0, 0.5], ["Ge", "1a", 0, 0, 0], ["Si", "2d", "1/3", "2/3", 0.5]], "relaxed_in": "r²SCAN", "starting_structure": "a calculated one from the Open Quantum Materials Database"}, "ground_state": {"method": "r²SCAN", "program": "our DFT code", "energy_above_hull_meV_per_atom": 0, "magnetic_order": "antiferromagnetic", "kind_of_order_is_decided_in_this_method": false}, "notes_on_the_results": {"notes": ["The remaining notes are on the crystal's structure and ground state.", "The magnetic order is undecided, since the lowest states are too close to rank with confidence."]}, "run_times": {"this_property": ["Our DFT code, r²SCAN single point with Bader charges (18 atoms, 288 k-points, spin-polarised): 3.2 min on 16 vCPUs (Intel Xeon)."]}}